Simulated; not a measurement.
{"material": "amorphous Si₆₄N₁₈C₁₀H₈ at 2.535 g/cm³", "nominal_atomic_percent": {"C": 10.0, "H": 8.0, "N": 18.0, "Si": 64.0}, "how_its_cells_were_made": "Learned potentials (NEPs) cooled 6 melts of about 107 atoms (starting temperature 3400 to 3600 K) at 7.4 to 31 K/ps, at the stated density. Of several coolings of each, the amorphous one of lowest energy was annealed by the learned potential PET-MAD. The amorphous ones were 2 from NEP89 and 4 from the NEP fitted to PBEsol. VASP, in r²SCAN+rVV10 without spin, then relaxed each glass's atoms at 0 K. Springs hindered gas molecules from forming while it was hot. The density is an input. So fast a quench leaves far more dangling bonds than a real film has, and the composition may really crystallise or unmix.", "cell": "Number 6 of 6. One cell's values scatter about the glass's.", "atoms_in_the_cell": {"C": 10, "H": 9, "N": 19, "Si": 68}, "structure": {"method": "A learned potential's quench, last relaxed in r²SCAN+rVV10 by our DFT code.", "cubic_cell_side_angstrom": 11.472, "positions_angstrom": {"C": [[2.37, 1.67, 10.81], [4.6, 3.26, 9.06], [0.67, 10.32, 11.34], [6.89, 4.47, 10.85], [7.12, 4.02, 2.14], [2.1, 9.95, 10.8], [6.67, 1.56, 10.57], [6.27, 1.13, 2.41], [3.64, 3.2, 5.82], [4.59, 3.0, 0.74]], "H": [[10.49, 6.91, 10.19], [0.66, 10.76, 8.71], [2.76, 7.64, 4.02], [9.8, 11.17, 4.27], [8.95, 2.13, 2.72], [10.48, 5.51, 8.84], [6.75, 10.07, 11.06], [0.23, 0.9, 4.91], [3.02, 1.23, 7.9]], "N": [[10.37, 0.33, 1.64], [2.91, 5.44, 7.98], [9.6, 1.29, 6.3], [4.58, 11.42, 0.22], [0.08, 3.55, 10.2], [6.73, 4.91, 8.01], [8.87, 3.44, 9.15], [8.42, 3.72, 6.27], [10.52, 3.59, 4.63], [4.74, 8.51, 11.43], [2.4, 7.6, 1.33], [9.02, 2.05, 0.05], [7.12, 1.89, 7.81], [5.21, 5.96, 1.23], [2.51, 7.41, 10.05], [11.06, 3.43, 7.41], [2.59, 4.62, 10.68], [4.86, 6.11, 9.9], [6.0, 9.86, 2.09]], "Si": [[5.54, 6.94, 11.28], [7.1, 11.0, 2.84], [3.72, 4.29, 4.22], [11.3, 8.6, 11.25], [5.85, 4.33, 0.94], [9.88, 5.11, 3.93], [0.38, 3.37, 1.82], [9.99, 2.02, 1.44], [1.83, 1.7, 1.18], [8.12, 7.44, 2.58], [7.33, 2.53, 3.04], [5.56, 1.4, 0.62], [1.48, 8.68, 9.42], [6.96, 6.49, 7.27], [0.8, 1.94, 9.81], [1.99, 8.77, 7.13], [8.17, 0.51, 10.95], [3.16, 5.91, 9.63], [10.58, 0.11, 5.47], [7.94, 3.02, 10.6], [2.9, 0.02, 4.6], [5.02, 8.83, 3.1], [0.55, 11.28, 1.46], [9.79, 8.02, 6.92], [4.72, 1.22, 3.55], [2.78, 6.55, 6.63], [3.54, 3.14, 10.66], [5.07, 6.97, 6.06], [5.42, 9.17, 5.38], [7.35, 10.51, 5.22], [1.83, 5.58, 4.62], [4.06, 0.2, 8.31], [3.26, 3.72, 7.64], [8.2, 0.64, 7.15], [9.97, 2.99, 6.13], [3.56, 2.76, 2.32], [10.47, 4.04, 8.94], [3.68, 10.27, 6.47], [7.76, 6.06, 11.31], [0.16, 6.56, 3.3], [5.78, 5.34, 4.5], [11.11, 8.74, 4.02], [0.97, 4.61, 11.35], [8.77, 6.42, 5.63], [3.01, 8.38, 11.39], [8.96, 10.84, 9.03], [5.2, 2.09, 5.65], [7.77, 3.52, 7.83], [0.75, 3.51, 4.18], [1.15, 2.57, 7.6], [3.23, 11.45, 10.53], [7.05, 3.44, 5.14], [8.47, 5.2, 2.07], [2.1, 2.07, 5.49], [2.79, 8.49, 2.78], [11.44, 9.44, 6.21], [5.84, 6.72, 2.67], [11.25, 11.25, 9.84], [5.53, 9.97, 0.44], [8.76, 8.66, 4.54], [9.19, 8.62, 0.84], [8.17, 8.56, 8.45], [0.83, 6.84, 0.99], [5.76, 1.68, 8.91], [9.11, 7.5, 10.24], [8.92, 10.82, 1.37], [5.74, 4.72, 9.42], [1.34, 10.2, 3.3]]}}, "density": {"method": "It's an input.", "g_per_cm3": 2.53}, "pressure": {"method": "The static pressure at that density, in r²SCAN+rVV10 by our DFT code.", "known_error": "It was within 1.5 GPa of VASP's in 19 films. It depends on the quench, and isn't a prediction of a deposited film's stress.", "gpa": 0.8}, "thermal_conductivity": {"method": "Calculated by the harmonic theory of Allen and Feldman, in r²SCAN+rVV10 without spin, by our plane-wave PAW DFT code. That relaxed the cell's atoms again at its volume, to 0.003 eV/Å, and found its force constants by perturbation theory, at 500 eV and the k-point (¼, ¼, ¼). They were interpolated to 4×4×4 wavevectors. The long-ranged forces of the Born charges are left out in this cell, where the filled and empty levels at that k-point, which may be a defect's, lie within 0.5 eV, and the levels there are smeared by 0.05 eV. A mode's diffusivity sums its couplings to the others by the heat flux, and we gave that sum's delta function a Gaussian's standard deviation of 1.4 meV, which is four spacings of the lower half of the modes. The modes have Bose–Einstein statistics, and the structure is frozen at every temperature. Anharmonicity, the long free paths of sound waves, any electrons' heat and a film's interfaces are left out.", "known_error": "It failed its check, and can read far too low. For 17 films of silicon nitride, silicon and carbon at room temperature, it gave a median 0.7 of the measured value, and 0.4 to 1.0 for eight in ten. It told them apart no better than one constant does. Hydrogenated silicon came out at a third of the measured value, and a bulk diamond-like carbon at under a tenth. Three carbon films read 0.8 to 1.5 at room temperature, and 0.4 to 0.9 at 100 K.", "cautions": ["Some of these results are doubtful; see the notes after them."], "at_300_k_w_per_m_k": 0.793, "along_x_y_and_z_at_300_k_w_per_m_k": [0.799, 0.791, 0.788], "by_temperature_w_per_m_k": {"100 K": 0.4, "150 K": 0.569, "200 K": 0.677, "250 K": 0.747, "300 K": 0.793, "400 K": 0.847, "500 K": 0.876, "600 K": 0.894}, "notes_on_the_results": {"cautions": ["In this cell, halving or doubling the Gaussian changes the value at 100 K by 16%."]}}, "run_times": ["r²SCAN+rVV10 relaxation, perturbation theory and Allen–Feldman sums in our DFT code (106 atoms): 506 s on 16 vCPUs (AMD EPYC)."]}